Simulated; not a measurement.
{"material": "β-Al₀.₂₅Ga₁.₇₅O₃/β-Al₀.₅In₀.₅GaO₃ on β-Al₀.₂₅Ga₁.₇₅O₃(010)", "family": "junctions of β-Ga₂O₃'s alloys", "design": {"substrate": "beta-Al0.25Ga1.75O3", "face": "010", "first": "beta-Al0.25Ga1.75O3", "second": "beta-Al0.5In0.5GaO3"}, "junction": "β-Al₀.₂₅Ga₁.₇₅O₃/β-Al₀.₅In₀.₅GaO₃ on β-Al₀.₂₅Ga₁.₇₅O₃(010)", "structure": "β-gallia", "substrate": "β-Al₀.₂₅Ga₁.₇₅O₃", "face": "(010)", "method": {"program": "dft", "version": "0.2.0 for most permittivities and relaxations of superlattices", "settings": "PAW at 520 eV. Each layer is relaxed in r²SCAN as a strained bulk crystal. Its band edges are those of a dielectric-dependent hybrid, which is PBE0 with its share of exact exchange set once to the inverse of the layer's electronic permittivity in r²SCAN. r²SCAN adds the shifts from a finer k-mesh and from spin–orbit coupling. The potentials at the atoms of an r²SCAN superlattice line up the two layers, whose middles are held while the interfaces relax, and the barriers are the mean of its two interfaces'."}, "check_against_measurements": {"summary": "The barrier for electrons was compared with 10 measured junctions of β-(Al,Ga)₂O₃ on β-Ga₂O₃ (Bhuiyan et al., 2020, 2021 and 2023; Wakabayashi et al., 2018), each a valence offset from photoemission plus measured gaps, with up to 52% Al, which was rounded to eighths. Its mean error was 0.07 eV in a value and 0.12 eV in a change between two junctions, but nine of the ten come from one laboratory and are uncertain by 0.15 to 0.2 eV, and four are on (100), which isn't offered here since its calculated value depends by up to 0.2 eV on where the alloy's cell is cut. The barrier for holes, on which the type of alignment rests, failed its check, and the face's effect, alloys with In or more Al, other substrates and the gaps are unchecked.", "properties": {"barrier for electrons": {"bar": "met", "least_change_taken_as_resolved": "0.2 eV"}}, "failed": {"barrier for holes": "an error in a change of 0.133 eV, against a bar of 0.06 and 0.125 for predicting no change"}}, "warnings": "An alloy is one small ordered cell, the interfaces are undoped, and the atoms don't vibrate. Whether a layer could be grown, or would relax its strain, separate or take another structure, is untested.", "definitions": "The barrier for electrons is the second layer's conduction edge less the first's, and that for holes is the first's valence edge less the second's. Of the four methods, the last is the result, and the only one that the check against measurements speaks of. The substrate only sets the lattice in the plane. Strain is positive under tension, against a lattice that in an alloy is interpolated linearly between calculated ones.", "barriers_from_the_first_layer_into_the_second_eV": {"r²SCAN": {"electrons": -0.349, "holes": -0.23}, "HSE06": {"electrons": -0.398, "holes": -0.249}, "dielectric-dependent hybrid": {"electrons": -0.392, "holes": -0.228}, "that hybrid with spin–orbit coupling": {"electrons": -0.392, "holes": -0.227}}, "calculated_alignment": "straddling (type I)", "layers": [{"material": "β-Al₀.₂₅Ga₁.₇₅O₃", "is_an_ordered_model_of_an_alloy": true, "strains_along_the_cell_vectors_in_the_plane_percent": [0.0, 0.0], "principal_strains_in_the_plane_percent": [0.0, 0.0], "strain_along_the_growth_percent": -0.18, "mean_bonds_A": {"Al–O": 1.942, "Ga–O": 1.993, "Ga–O in tetrahedra": 1.843}, "electronic_permittivity_r2scan": 3.66, "share_of_exact_exchange": 0.273, "orbitals_of_the_edges_r2scan": {"valence": {"O 2p": 0.985, "Ga 4p": 0.005, "Ga 3d": 0.006}, "conduction": {"O 2s": 0.314, "O 2p": 0.026, "Al 3s": 0.039, "Ga 4s": 0.607, "Ga 4p": 0.013}}, "gap_eV": {"r²SCAN": 3.211, "HSE06": 4.351, "dielectric-dependent hybrid": 5.309, "that hybrid with spin–orbit coupling": 5.31}, "structure_before_relaxing_A": {"symbols": ["O", "O", "O", "O", "O", "O", "O", "O", "O", "O", "O", "O", "Al", "Ga", "Ga", "Ga", "Ga", "Ga", "Ga", "Ga"], "cell": [[5.785, 0.0, 0.0], [-2.9179, 11.843862, 0.0], [0.0, 0.0, 3.023]], "positions": [[0.154896, 1.954237, 0.0], [2.752158, 2.048988, 0.0], [0.039466, 5.874555, 0.0], [2.827633, 5.969306, 0.0], [0.114941, 9.794874, 0.0], [2.712203, 9.889625, 0.0], [4.286583, 0.047375, 1.5115], [1.573892, 3.872943, 1.5115], [4.171153, 3.967694, 1.5115], [-1.304054, 7.876168, 1.5115], [1.293208, 7.970919, 1.5115], [-1.419484, 11.796486, 1.5115], [2.976424, 4.026913, 0.0], [-0.109324, 7.816949, 0.0], [1.349626, 1.895018, 1.5115], [1.517474, 9.948844, 1.5115], [4.336464, 1.065948, 0.0], [-1.469364, 10.777914, 0.0], [-0.010414, 4.855983, 1.5115], [2.877514, 6.987878, 1.5115]]}, "structure_after_relaxing_A": {"symbols": ["O", "O", "O", "O", "O", "O", "O", "O", "O", "O", "O", "O", "Al", "Ga", "Ga", "Ga", "Ga", "Ga", "Ga", "Ga"], "cell": [[5.785, 0.0, 0.0], [-2.9179, 11.843862, 0.0], [0.0, 0.0, 3.017484]], "positions": [[0.157082, 1.990999, 0.0], [2.77587, 2.116999, 0.0], [0.026928, 5.853687, 0.0], [2.831387, 5.894978, 0.0], [0.114387, 9.785463, 0.0], [2.722528, 9.902598, 0.0], [4.29579, 0.057468, 1.508742], [1.608932, 3.893944, 1.508742], [4.114843, 3.992403, 1.508742], [-1.323788, 7.848258, 1.508742], [1.297678, 7.954128, 1.508742], [-1.413045, 11.827394, 1.508742], [2.962351, 4.040322, 0.0], [-0.109235, 7.778723, 0.0], [1.374997, 1.91109, 1.508742], [1.513877, 9.958215, 1.508742], [4.33982, 1.100389, 0.0], [-1.459147, 10.781283, 0.0], [-0.02691, 4.808947, 1.508742], [2.86665, 6.941329, 1.508742]]}}, {"material": "β-Al₀.₅In₀.₅GaO₃", "is_an_ordered_model_of_an_alloy": true, "strains_along_the_cell_vectors_in_the_plane_percent": [-1.4, -2.46], "principal_strains_in_the_plane_percent": [-3.11, -1.13], "strain_along_the_growth_percent": 1.47, "mean_bonds_A": {"In–O": 2.125, "Al–O": 1.961, "Ga–O in tetrahedra": 1.837}, "electronic_permittivity_r2scan": 3.62, "share_of_exact_exchange": 0.277, "orbitals_of_the_edges_r2scan": {"valence": {"O 2p": 0.985, "Ga 3d": 0.01}, "conduction": {"O 2s": 0.281, "O 2p": 0.094, "In 5s": 0.207, "In 5p": 0.013, "Al 3s": 0.073, "Ga 4s": 0.317, "Ga 4p": 0.012}}, "gap_eV": {"r²SCAN": 2.631, "HSE06": 3.704, "dielectric-dependent hybrid": 4.689, "that hybrid with spin–orbit coupling": 4.691}, "structure_before_relaxing_A": {"symbols": ["O", "O", "O", "O", "O", "O", "O", "O", "O", "O", "O", "O", "In", "In", "Al", "Al", "Ga", "Ga", "Ga", "Ga"], "cell": [[5.785, 0.0, 0.0], [-2.9179, 11.843862, 0.0], [0.0, 0.0, 3.140177]], "positions": [[0.154896, 1.954237, 0.0], [2.752158, 2.048988, 0.0], [0.039466, 5.874555, 0.0], [2.827633, 5.969306, 0.0], [0.114941, 9.794874, 0.0], [2.712203, 9.889625, 0.0], [4.286583, 0.047375, 1.570088], [1.573892, 3.872943, 1.570088], [4.171153, 3.967694, 1.570088], [-1.304054, 7.876168, 1.570088], [1.293208, 7.970919, 1.570088], [-1.419484, 11.796486, 1.570088], [2.976424, 4.026913, 0.0], [-0.109324, 7.816949, 0.0], [1.349626, 1.895018, 1.570088], [1.517474, 9.948844, 1.570088], [4.336464, 1.065948, 0.0], [-1.469364, 10.777914, 0.0], [-0.010414, 4.855983, 1.570088], [2.877514, 6.987878, 1.570088]]}, "structure_after_relaxing_A": {"symbols": ["O", "O", "O", "O", "O", "O", "O", "O", "O", "O", "O", "O", "In", "In", "Al", "Al", "Ga", "Ga", "Ga", "Ga"], "cell": [[5.785, 0.0, 0.0], [-2.9179, 11.843862, 0.0], [0.0, 0.0, 3.145657]], "positions": [[0.189164, 1.822475, 0.0], [2.667017, 1.848464, 0.0], [0.057012, 5.739548, 0.0], [2.810088, 6.104313, 0.0], [0.200083, 9.995397, 0.0], [2.677936, 10.021386, 0.0], [4.326392, 0.047784, 1.572829], [1.47688, 3.6775, 1.572829], [4.273109, 3.82631, 1.572829], [-1.406009, 8.017552, 1.572829], [1.39022, 8.166361, 1.572829], [-1.459293, 11.796078, 1.572829], [2.935683, 3.978093, 0.0], [-0.068583, 7.865769, 0.0], [1.294786, 1.757422, 1.572829], [1.572313, 10.08644, 1.572829], [4.327583, 1.006101, 0.0], [-1.460483, 10.837761, 0.0], [0.007031, 4.76634, 1.572829], [2.860069, 7.077522, 1.572829]]}}], "superlattice": {"thicknesses_A": {"β-Al₀.₂₅Ga₁.₇₅O₃": 10.6, "β-Al₀.₅In₀.₅GaO₃": 11.0}, "atoms_held": [2, 5, 9, 12, 16, 19, 22, 25, 29, 32, 36, 39, 44, 47, 50, 53, 58, 61, 64, 67, 71, 74, 78, 81, 85, 88, 93, 96, 100, 103, 107, 110, 113, 116, 121, 124, 127, 130, 135, 138], "structure_before_relaxing_A": {"symbols": ["O", "O", "O", "O", "O", "O", "O", "O", "O", "O", "O", "O", "O", "O", "O", "O", "O", "O", "O", "O", "O", "O", "O", "O", "O", "O", "O", "O", "O", "O", "O", "O", "O", "O", "O", "O", "O", "O", "O", "O", "O", "O", "Al", "Al", "Al", "Al", "Ga", "Ga", "Ga", "Ga", "Ga", "Ga", "Ga", "Ga", "Ga", "Ga", "Ga", "Ga", "Ga", "Ga", "Ga", "Ga", "Ga", "Ga", "Ga", "Ga", "Ga", "Ga", "Ga", "Ga", "O", "O", "O", "O", "O", "O", "O", "O", "O", "O", "O", "O", "O", "O", "O", "O", "O", "O", "O", "O", "O", "O", "O", "O", "O", "O", "O", "O", "O", "O", "O", "O", "O", "O", "O", "O", "O", "O", "O", "O", "O", "O", "In", "In", "In", "In", "In", "In", "In", "Al", "Al", "Al", "Al", "Al", "Al", "Al", "Ga", "Ga", "Ga", "Ga", "Ga", "Ga", "Ga", "Ga", "Ga", "Ga", "Ga", "Ga", "Ga", "Ga"], "cell": [[5.785, 0.0, 0.0], [-2.9179, 11.843862, 0.0], [0.0, 0.0, 21.570994]], "positions": [[0.157082, 1.990999, 0.0], [0.157082, 1.990999, 3.017484], [0.157082, 1.990999, 6.034968], [0.157082, 1.990999, 9.052452], [2.77587, 2.116999, 3.017484], [2.77587, 2.116999, 6.034968], [2.77587, 2.116999, 9.052452], [0.026928, 5.853687, 0.0], [0.026928, 5.853687, 3.017484], [0.026928, 5.853687, 6.034968], [0.026928, 5.853687, 9.052452], [2.831387, 5.894978, 3.017484], [2.831387, 5.894978, 6.034968], [2.831387, 5.894978, 9.052452], [0.114387, 9.785463, 0.0], [0.114387, 9.785463, 3.017484], [0.114387, 9.785463, 6.034968], [0.114387, 9.785463, 9.052452], [2.722528, 9.902598, 3.017484], [2.722528, 9.902598, 6.034968], [2.722528, 9.902598, 9.052452], [4.29579, 0.057468, 1.508742], [4.29579, 0.057468, 4.526226], [4.29579, 0.057468, 7.54371], [1.608932, 3.893944, 1.508742], [1.608932, 3.893944, 4.526226], [1.608932, 3.893944, 7.54371], [1.608932, 3.893944, 10.561194], [4.114843, 3.992403, 1.508742], [4.114843, 3.992403, 4.526226], [4.114843, 3.992403, 7.54371], [-1.323788, 7.848258, 1.508742], [-1.323788, 7.848258, 4.526226], [-1.323788, 7.848258, 7.54371], [-1.323788, 7.848258, 10.561194], [1.297678, 7.954128, 1.508742], [1.297678, 7.954128, 4.526226], [1.297678, 7.954128, 7.54371], [-1.413045, 11.827394, 1.508742], [-1.413045, 11.827394, 4.526226], [-1.413045, 11.827394, 7.54371], [-1.413045, 11.827394, 10.561194], [2.962351, 4.040322, 0.0], [2.962351, 4.040322, 3.017484], [2.962351, 4.040322, 6.034968], [2.962351, 4.040322, 9.052452], [-0.109235, 7.778723, 3.017484], [-0.109235, 7.778723, 6.034968], [-0.109235, 7.778723, 9.052452], [1.374997, 1.91109, 1.508742], [1.374997, 1.91109, 4.526226], [1.374997, 1.91109, 7.54371], [1.513877, 9.958215, 1.508742], [1.513877, 9.958215, 4.526226], [1.513877, 9.958215, 7.54371], [1.513877, 9.958215, 10.561194], [4.33982, 1.100389, 0.0], [4.33982, 1.100389, 3.017484], [4.33982, 1.100389, 6.034968], [4.33982, 1.100389, 9.052452], [-1.459147, 10.781283, 3.017484], [-1.459147, 10.781283, 6.034968], [-1.459147, 10.781283, 9.052452], [-0.02691, 4.808947, 1.508742], [-0.02691, 4.808947, 4.526226], [-0.02691, 4.808947, 7.54371], [2.86665, 6.941329, 1.508742], [2.86665, 6.941329, 4.526226], [2.86665, 6.941329, 7.54371], [2.86665, 6.941329, 10.561194], [0.189164, 1.822475, 12.134022], [0.189164, 1.822475, 15.279679], [0.189164, 1.822475, 18.425336], [2.667017, 1.848464, 12.134022], [2.667017, 1.848464, 15.279679], [2.667017, 1.848464, 18.425336], [2.667017, 1.848464, -0.0], [0.057012, 5.739548, 12.134022], [0.057012, 5.739548, 15.279679], [0.057012, 5.739548, 18.425336], [2.810088, 6.104313, 12.134022], [2.810088, 6.104313, 15.279679], [2.810088, 6.104313, 18.425336], [2.810088, 6.104313, -0.0], [0.200083, 9.995397, 12.134022], [0.200083, 9.995397, 15.279679], [0.200083, 9.995397, 18.425336], [2.677936, 10.021386, 12.134022], [2.677936, 10.021386, 15.279679], [2.677936, 10.021386, 18.425336], [2.677936, 10.021386, -0.0], [4.326392, 0.047784, 10.561194], [4.326392, 0.047784, 13.706851], [4.326392, 0.047784, 16.852508], [4.326392, 0.047784, 19.998165], [1.47688, 3.6775, 13.706851], [1.47688, 3.6775, 16.852508], [1.47688, 3.6775, 19.998165], [4.273109, 3.82631, 10.561194], [4.273109, 3.82631, 13.706851], [4.273109, 3.82631, 16.852508], [4.273109, 3.82631, 19.998165], [-1.406009, 8.017552, 13.706851], [-1.406009, 8.017552, 16.852508], [-1.406009, 8.017552, 19.998165], [1.39022, 8.166361, 10.561194], [1.39022, 8.166361, 13.706851], [1.39022, 8.166361, 16.852508], [1.39022, 8.166361, 19.998165], [-1.459293, 11.796078, 13.706851], [-1.459293, 11.796078, 16.852508], [-1.459293, 11.796078, 19.998165], [2.935683, 3.978093, 12.134022], [2.935683, 3.978093, 15.279679], [2.935683, 3.978093, 18.425336], [-0.068583, 7.865769, 12.134022], [-0.068583, 7.865769, 15.279679], [-0.068583, 7.865769, 18.425336], [-0.068583, 7.865769, -0.0], [1.294786, 1.757422, 10.561194], [1.294786, 1.757422, 13.706851], [1.294786, 1.757422, 16.852508], [1.294786, 1.757422, 19.998165], [1.572313, 10.08644, 13.706851], [1.572313, 10.08644, 16.852508], [1.572313, 10.08644, 19.998165], [4.327583, 1.006101, 12.134022], [4.327583, 1.006101, 15.279679], [4.327583, 1.006101, 18.425336], [-1.460483, 10.837761, 12.134022], [-1.460483, 10.837761, 15.279679], [-1.460483, 10.837761, 18.425336], [-1.460483, 10.837761, -0.0], [0.007031, 4.76634, 10.561194], [0.007031, 4.76634, 13.706851], [0.007031, 4.76634, 16.852508], [0.007031, 4.76634, 19.998165], [2.860069, 7.077522, 13.706851], [2.860069, 7.077522, 16.852508], [2.860069, 7.077522, 19.998165]]}, "structure_after_relaxing_A": {"symbols": ["O", "O", "O", "O", "O", "O", "O", "O", "O", "O", "O", "O", "O", "O", "O", "O", "O", "O", "O", "O", "O", "O", "O", "O", "O", "O", "O", "O", "O", "O", "O", "O", "O", "O", "O", "O", "O", "O", "O", "O", "O", "O", "Al", "Al", "Al", "Al", "Ga", "Ga", "Ga", "Ga", "Ga", "Ga", "Ga", "Ga", "Ga", "Ga", "Ga", "Ga", "Ga", "Ga", "Ga", "Ga", "Ga", "Ga", "Ga", "Ga", "Ga", "Ga", "Ga", "Ga", "O", "O", "O", "O", "O", "O", "O", "O", "O", "O", "O", "O", "O", "O", "O", "O", "O", "O", "O", "O", "O", "O", "O", "O", "O", "O", "O", "O", "O", "O", "O", "O", "O", "O", "O", "O", "O", "O", "O", "O", "O", "O", "In", "In", "In", "In", "In", "In", "In", "Al", "Al", "Al", "Al", "Al", "Al", "Al", "Ga", "Ga", "Ga", "Ga", "Ga", "Ga", "Ga", "Ga", "Ga", "Ga", "Ga", "Ga", "Ga", "Ga"], "cell": [[5.785, 0.0, 0.0], [-2.9179, 11.843862, 0.0], [0.0, 0.0, 21.570994]], "positions": [[0.192752, 1.896107, -0.118897], [0.162211, 1.989467, 2.99176], [0.157082, 1.990999, 6.034968], [0.202619, 1.905286, 9.130793], [2.770786, 2.103057, 3.015797], [2.77587, 2.116999, 6.034968], [2.755341, 2.066581, 9.084735], [0.044164, 5.741373, -0.036443], [0.021082, 5.84042, 2.996293], [0.026928, 5.853687, 6.034968], [0.047194, 5.886042, 9.056369], [2.803506, 5.859704, 3.031216], [2.831387, 5.894978, 6.034968], [2.812123, 5.869411, 9.064315], [0.178324, 9.947513, -0.102457], [0.12372, 9.796029, 3.005063], [0.114387, 9.785463, 6.034968], [0.124649, 9.818038, 9.050453], [2.717028, 9.948198, 3.007114], [2.722528, 9.902598, 6.034968], [2.724585, 9.943564, 9.07864], [4.312275, 0.089872, 1.476418], [4.29579, 0.057468, 4.526226], [4.306287, 0.075727, 7.554567], [1.59838, 3.852077, 1.485113], [1.608932, 3.893944, 4.526226], [1.59915, 3.879716, 7.545171], [1.547867, 3.768247, 10.459986], [4.087802, 3.96817, 1.521781], [4.114843, 3.992403, 4.526226], [4.117927, 3.986228, 7.518613], [-1.411529, 7.873516, 1.640798], [-1.323788, 7.848258, 4.526226], [-1.332128, 7.842677, 7.521576], [-1.367133, 7.916975, 10.433574], [1.347179, 7.995089, 1.578501], [1.297678, 7.954128, 4.526226], [1.305289, 7.963589, 7.537279], [-1.414798, 11.808792, 1.482531], [-1.413045, 11.827394, 4.526226], [-1.408555, 11.815725, 7.54632], [-1.430196, 11.834235, 10.602945], [2.928909, 3.97636, 0.032612], [2.953269, 4.009064, 3.036235], [2.962351, 4.040322, 6.034968], [2.941308, 3.988929, 8.988881], [-0.101228, 7.79117, 3.049743], [-0.109235, 7.778723, 6.034968], [-0.096149, 7.829177, 8.999379], [1.357961, 1.867857, 1.452919], [1.374997, 1.91109, 4.526226], [1.362517, 1.881086, 7.569102], [1.566338, 10.014507, 1.460767], [1.513877, 9.958215, 4.526226], [1.52363, 9.987563, 7.559775], [1.565431, 10.020282, 10.629879], [4.337847, 1.077807, -0.079843], [4.342025, 1.096594, 3.007678], [4.33982, 1.100389, 6.034968], [4.346369, 1.100223, 9.085317], [-1.446203, 10.785184, 3.00813], [-1.459147, 10.781283, 6.034968], [-1.448558, 10.803862, 9.083505], [-0.043611, 4.753938, 1.509437], [-0.02691, 4.808947, 4.526226], [-0.030525, 4.8206, 7.550536], [2.843605, 6.891534, 1.521728], [2.86665, 6.941329, 4.526226], [2.862958, 6.930848, 7.550183], [2.864643, 6.9927, 10.520625], [0.201034, 1.881033, 12.150693], [0.189164, 1.822475, 15.279679], [0.187086, 1.876327, 18.421804], [2.686401, 1.893456, 12.12486], [2.667017, 1.848464, 15.279679], [2.679681, 1.873275, 18.427201], [2.748196, 2.049936, -0.067571], [0.023826, 5.68549, 12.133999], [0.057012, 5.739548, 15.279679], [-0.007739, 5.678232, 18.453533], [2.818647, 6.12296, 12.151598], [2.810088, 6.104313, 15.279679], [2.762494, 6.086119, 18.395311], [2.810735, 5.891443, -0.049055], [0.181992, 9.951507, 12.188764], [0.200083, 9.995397, 15.279679], [0.196863, 9.968738, 18.42735], [2.717938, 9.977942, 12.213149], [2.677936, 10.021386, 15.279679], [2.681128, 10.027827, 18.406687], [2.713669, 9.973847, -0.120023], [4.306714, 0.069694, 10.601276], [4.328382, 0.043911, 13.706969], [4.326392, 0.047784, 16.852508], [4.322229, 0.039455, 19.973853], [1.501991, 3.689617, 13.693364], [1.47688, 3.6775, 16.852508], [1.54578, 3.740564, 20.101849], [4.190329, 3.927818, 10.367652], [4.269548, 3.805056, 13.69041], [4.273109, 3.82631, 16.852508], [4.150129, 3.900738, 20.198276], [-1.395474, 8.006728, 13.695091], [-1.406009, 8.017552, 16.852508], [-1.449817, 7.947635, 19.993184], [1.336019, 8.026247, 10.492875], [1.370993, 8.15153, 13.699535], [1.39022, 8.166361, 16.852508], [1.381398, 8.110195, 19.992555], [-1.44847, 11.824763, 13.718468], [-1.459293, 11.796078, 16.852508], [-1.427932, 11.851431, 19.962383], [2.976792, 4.024796, 12.073549], [2.935683, 3.978093, 15.279679], [2.965187, 3.995727, 18.471487], [-0.09809, 7.805759, 12.088732], [-0.068583, 7.865769, 15.279679], [-0.079744, 7.812821, 18.438532], [-0.121822, 7.820596, 0.009356], [1.359601, 1.833866, 10.622861], [1.309989, 1.79075, 13.727162], [1.294786, 1.757422, 16.852508], [1.350297, 1.828995, 19.95409], [1.554167, 10.065746, 13.732575], [1.572313, 10.08644, 16.852508], [1.551678, 10.048509, 19.942302], [4.347997, 1.039737, 12.164408], [4.327583, 1.006101, 15.279679], [4.342012, 1.01436, 18.415913], [-1.447911, 10.850008, 12.166439], [-1.460483, 10.837761, 15.279679], [-1.452974, 10.831201, 18.419978], [-1.456011, 10.840904, -0.081971], [-0.000191, 4.775459, 10.51959], [0.009531, 4.745848, 13.715472], [0.007031, 4.76634, 16.852508], [-0.023188, 4.700634, 20.038681], [2.855781, 7.089383, 13.716099], [2.860069, 7.077522, 16.852508], [2.82733, 6.972502, 20.01727]]}}, "run_times": ["r²SCAN relaxation of a strained layer in the DFT code, 2 runs (20 atoms): 24 to 49 s each on 16 vCPUs (AMD EPYC).", "r²SCAN bands and permittivity of a strained layer in the DFT code, 2 runs (20 atoms): 102 to 200 s each on 16 vCPUs (AMD EPYC, Intel Xeon).", "r²SCAN, HSE06, dielectric-dependent hybrid and spin–orbit levels of a strained layer in the DFT code, 2 runs (20 atoms): 73 to 144 s each on 16 vCPUs (AMD EPYC).", "r²SCAN relaxation of the superlattice (140 atoms): 188 s on 16 vCPUs (Intel Xeon)."]}